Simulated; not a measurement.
{"formula": "Mg2MoRu", "space_group": "P4mm", "property": "plasma frequency and Fermi velocity", "method": {"name": "r²SCAN", "program": "The DFT code and BoltzTraP2 26.3.1", "known_error": "In our tests on 28 metals, its plasma frequencies missed the measured ones by 13% in the median and were mostly too high, most of all in the magnets Fe and FeSn, at 1.7 and 2.6 times the measured."}, "notes": ["BoltzTraP2 interpolated the bands from 276 irreducible k-points. The sums over the Fermi surface are at 300 K, without spin–orbit coupling. The plasma frequency is Drude's, unscreened. All electrons are taken to have one mean free path λ, which isn't calculated. Correlations that make electrons heavier are left out."], "structure": {"cell": {"a": 3.076, "c": 7.186}, "sites": [["Mg", "1a", 0, 0, 0], ["Mg", "1b", 0.5, 0.5, 0.306], ["Mo", "1a", 0, 0, 0.5685], ["Ru", "1b", 0.5, 0.5, 0.7584]], "relaxed_in": "r²SCAN", "starting_structure": "a calculated one from the Alexandria database"}, "values": {"plasma_frequency_eV": 3.3, "rms_fermi_velocity_1e5_m_per_s": 4.91, "resistivity_times_mean_free_path_1e-16_ohm_m2": 22.5, "lowest_plasma_frequency_eV": 1.6, "highest_plasma_frequency_eV": 3.88, "resistivity_times_mean_free_path_along_best_axis_1e-16_ohm_m2": 16.3, "resistivity_times_mean_free_path_along_worst_axis_1e-16_ohm_m2": 91.3}, "ground_state": {"method": "r²SCAN", "program": "dft", "energy_above_hull_meV_per_atom": 85, "magnetic_order": "none"}, "notes_on_the_results": {"notes": ["The plasma frequency is 3.88 eV in the ab plane and 1.60 along c, with a root mean square of 3.30. On their own k-mesh, these sums have 0.29 states per eV and atom at the Fermi level.", "The resistivity times λ is 16.3 × 10⁻¹⁶ Ω m² in the ab plane and 91.3 along c, with a harmonic mean of 22.5."]}, "run_times": {"this_property": ["r²SCAN single point with band energies, 3 runs (4 atoms, 648 k-points): from 10 s (bands at 115 k-points) to 28 s (bands at 320 k-points) on 4 vCPUs (Intel Xeon), summing to 55 s.", "BoltzTraP2, band interpolation and Boltzmann transport, 2 runs (4 atoms, 4 bands): 3 s (115 irreducible k-points) and 3 s (276 irreducible k-points) on 4 vCPUs (AMD EPYC).", "Together these used 4.1 vCPU-minutes."]}}